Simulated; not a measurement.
{"formula": "ThBC", "space_group": "P4_122", "property": "electric field gradients and quadrupole couplings", "method": {"name": "r²SCAN", "program": "dft", "known_error": "In our tests on 74 crystals, 83 quadrupole couplings of various elements lay typically 10% from the measured ones, and within 25% four times in five, though small ones can be far off."}, "notes": ["The gradients are for atoms at rest. Vzz is the tensor's principal value of largest size. A coupling is the size of eQVzz/h, for the isotope's tabulated quadrupole moment Q (Stone, IAEA, INDC(NDS)-0833, 2021).", "Spin–orbit coupling is left out, which can move the gradients at and beside Th. In our tests it moved some heavy elements' by next to nothing, and Bi's in Bi₂Se₃ by over half.", "We haven't compared a gradient at Th with measurement, so the known error doesn't cover it."], "caution": "Some of these results are doubtful; see the notes after them.", "values": {"sites": {"Th": {"Vzz_1e21_V_per_m2": 7.8, "asymmetry": 0.46, "isotope": "229Th", "quadrupole_coupling_size_MHz": 586, "highest_NQR_line_MHz": 169}, "B": {"Vzz_1e21_V_per_m2": -2.17, "asymmetry": 0.19, "Vzz_axis": "towards a neighbouring C", "isotope": "11B", "quadrupole_coupling_size_MHz": 2.13, "highest_NQR_line_MHz": 1.07}, "C": {"Vzz_1e21_V_per_m2": -1.6, "asymmetry": 0.38}}}, "structure": {"cell": {"a": 3.791, "c": 25.366}, "sites": [["Th", "8d", 0.1875, 0.3072, 0.0707], ["B", "8d", 0.196, 0.3512, 0.2269], ["C", "8d", 0.185, 0.3062, 0.1683]], "relaxed_in": "r²SCAN", "starting_structure": "a calculated one from the Materials Project"}, "ground_state": {"method": "r²SCAN", "program": "dft", "energy_above_hull_meV_per_atom": 0, "magnetic_order": "none"}, "notes_on_the_results": {"notes": ["By Löwdin's projections, B's p orbital along the axis of Vzz holds 0.92 electrons, and the two across it 0.78 each on average. These counts move charge from anions to cations, so they compare only between sites with like neighbours, and to about 0.03 electron. In our tests an imbalance of under 0.2 electron followed the gradient poorly.", "At Th and C, a coarser mesh of k-points may change the gradient by up to a quarter, or by 0.04 × 10²¹ V/m² where it is small."]}, "run_times": {"this_property": ["r²SCAN single point with electric field gradients, 2 runs (24 atoms): 16 s (242 k-points) and 24 s (576 k-points) on 16 vCPUs (AMD EPYC).", "r²SCAN single point (24 atoms, 242 k-points): 35 s on 16 vCPUs (AMD EPYC).", "Together these used 20 vCPU-minutes."]}}